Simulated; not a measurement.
{"formula": "YNiGa3Ge", "space_group": "I4mm", "property": "electric field gradients and quadrupole couplings", "method": {"name": "r²SCAN", "program": "our DFT code", "known_error": "In our tests on 74 crystals, 83 quadrupole couplings of various elements lay typically 10% from the measured ones, and within 25% four times in five, though small ones can be far off."}, "notes": ["The gradients are for atoms at rest. Vzz is the tensor's principal value of largest size. A coupling is the size of eQVzz/h, for the isotope's tabulated quadrupole moment Q (Stone, IAEA, INDC(NDS)-0833, 2021). A site's number counts its element's sites in the structure's order."], "caution": "Some of these results are doubtful; see the notes after them.", "structure": {"cell": {"a": 4.171, "c": 23.908}, "sites": [["Y", "2a", 0, 0, 0], ["Y", "2a", 0, 0, 0.2978], ["Ni", "2a", 0, 0, 0.1437], ["Ni", "2a", 0, 0, 0.8612], ["Ga", "4b", 0, 0.5, 0.0898], ["Ga", "4b", 0, 0.5, 0.1977], ["Ga", "4b", 0, 0.5, 0.4034], ["Ge", "2a", 0, 0, 0.4947], ["Ge", "2a", 0, 0, 0.7672]], "relaxed_in": "r²SCAN", "starting_structure": "a calculated one from the Materials Project"}, "values": {"sites": {"Y1": {"Vzz_1e21_V_per_m2": 0.08, "asymmetry": 0.0}, "Y2": {"Vzz_1e21_V_per_m2": 2.11, "asymmetry": 0.0}, "Ni1": {"Vzz_1e21_V_per_m2": 0.51, "asymmetry": 0.0, "isotope": "61Ni", "quadrupole_coupling_size_MHz": 2.01, "highest_NQR_line_MHz": 1.0}, "Ni2": {"Vzz_1e21_V_per_m2": 0.56, "asymmetry": 0.0, "isotope": "61Ni", "quadrupole_coupling_size_MHz": 2.2, "highest_NQR_line_MHz": 1.1}, "Ga1": {"Vzz_1e21_V_per_m2": 11.0, "asymmetry": 0.51, "Vzz_axis": "at right angles to c", "isotope": "69Ga", "quadrupole_coupling_size_MHz": 45.5, "highest_NQR_line_MHz": 23.8}, "Ga2": {"Vzz_1e21_V_per_m2": 9.26, "asymmetry": 0.24, "Vzz_axis": "at right angles to c", "isotope": "69Ga", "quadrupole_coupling_size_MHz": 38.3, "highest_NQR_line_MHz": 19.3}, "Ga3": {"Vzz_1e21_V_per_m2": -9.82, "asymmetry": 0.79, "Vzz_axis": "at right angles to c", "isotope": "69Ga", "quadrupole_coupling_size_MHz": 40.6, "highest_NQR_line_MHz": 22.3}, "Ge1": {"Vzz_1e21_V_per_m2": 12.8, "asymmetry": 0.0, "isotope": "73Ge", "quadrupole_coupling_size_MHz": 60.8, "highest_NQR_line_MHz": 10.1}, "Ge2": {"Vzz_1e21_V_per_m2": -4.06, "asymmetry": 0.0, "isotope": "73Ge", "quadrupole_coupling_size_MHz": 19.2, "highest_NQR_line_MHz": 3.21}}}, "ground_state": {"method": "r²SCAN", "program": "our DFT code", "energy_above_hull_meV_per_atom": 24, "magnetic_order": "none"}, "notes_on_the_results": {"notes": ["By Löwdin's projections, Ga1's p orbital along the axis of Vzz holds 0.55 electrons, and the two across it 0.78 each on average; Ga2's p orbital along the axis of Vzz holds 0.56 electrons, and the two across it 0.78 each on average; Ga3's p orbital along the axis of Vzz holds 0.83 electrons, and the two across it 0.70 each on average. These counts move charge from anions to cations, so they compare only between sites with like neighbours, and to about 0.03 electron. In our tests such counts followed large changes of a gradient, but not always those of about 10%.", "The gradient at Ni1 and Ni2 is less sure than the known error says. In our repeats of gradients over 0.3 × 10²¹ V/m² that passed our other checks, our DFT code's and VASP's sizes differed by over a quarter at 17 of 48 sites of Ni and 12 of 44 of Ir, against 4% of all others.", "At Y1, Y2, Ni1, Ni2, Ge1 and Ge2, a coarser mesh of k-points may change the gradient by up to a quarter, or by 0.04 × 10²¹ V/m² where it is small."]}, "run_times": {"this_property": ["Our DFT code, r²SCAN single point with electric field gradients (12 atoms, 1,125 k-points): 26 s on 16 vCPUs (AMD EPYC).", "Our DFT code, r²SCAN single point with electric field gradients (12 atoms, 576 k-points): 54 s on 4 vCPUs (AMD EPYC).", "Our DFT code, r²SCAN single point (12 atoms, 576 k-points): 74 s on 4 vCPUs (AMD EPYC).", "Together these used 15 vCPU-minutes."]}}